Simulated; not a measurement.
{"fragment": "CHCHCHCHCHCH", "formula": "C6H6", "face": "γ-TiAl(110)", "about": "Part of a network of reactions for the thermal atomic layer deposition of TiAl on itself. The slab was cut from the crystal at rev-vdW-DF2's lattice (a = 2.808, c = 4.064 Å), and is 8.4 Å thick, with its lowest 57% of atoms held and Al outermost. Its indices are those of the usual four-atom cell, whose a is √2 times that one. In rev-vdW-DF2 it had the lowest surface energy, by only 1 to 3%, of 8 endings of 5 low-index faces that aren't polar, each in its smallest cell, at chemical potentials midway between those of the film's equilibria with its two neighbouring solids. In rev-vdW-DF2's tests of this slab with Cl, CO and an adatom, a finer k-mesh than the energies' moved an energy of adsorption by up to 0.02 eV (1.3%), a wider cell (where the site was the same) by 0.02 eV (1.4%), and more held layers by 0.09 eV (6.0%), where the percentages are of those energies' mean size. The film is taken to be this form of the crystal, though it may grow in another, or be amorphous. The clean slab has no moment in rev-vdW-DF2, but r²SCAN+rVV10 has a magnetic state that is 5 meV an atom lower, which isn't used.", "method": "Plane-wave PAW DFT. rev-vdW-DF2 made the structures and vibrations, from starts that learned potentials proposed, and r²SCAN+rVV10, optB88-vdW and RPBE are single points on those structures. optB88-vdW is close kin to rev-vdW-DF2, so their agreement shows little, and RPBE has no dispersion, so it binds large fragments too weakly. A star marks what is adsorbed. Each fragment is alone in its cell on a clean face, where a film that grows is crowded and rough. Energies are electronic, with no zero-point energy unless they say so. The slab is Al48Ti36, with its lowest 48 atoms held, in a cell of 1.37 nm² by 25 Å, with a dipole correction. Its k-mesh is 2×2 shifted for structures and 3×3 for energies, which are extrapolated from a Gaussian smearing of 0.2 eV. Each energy had a search for lower electronic states. rev-vdW-DF2's also tested for a magnet, and the other methods have spin only where it found one. Free molecules and solids were relaxed in rev-vdW-DF2 too, in cells and meshes of their own, and each method has one cutoff for them and the slab. Atoms count as bonded within 1.22 times the sum of their covalent radii plus 0.1 Å, and hollows of different stacking aren't told apart. Wavenumbers are with the slab held still, so by the reduced mass the stretch of a bond to one of its atoms is too low, by up to about half where that atom is much the lighter.", "search": "The learned potential PET-MAD relaxed 112 starts, which were made by docking it at random sites. It then tried 96 changes to the lowest. Another learned potential relaxed 144 more starts. DFT relaxed 5 of the proposed structures.", "known_errors": ["Against 9 binding energies of H, O and small molecules on Ru, Rh and Ir, derived from measurements, the mean absolute error was 0.33 eV (29% of the mean size) in rev-vdW-DF2, 0.49 (43%) in r²SCAN+rVV10, 0.33 (29%) in optB88-vdW and 0.29 (25%) in RPBE. In rev-vdW-DF2, all of them were too strong. RPBE's error is mostly that of NH₃ and two alkanes, which it binds too weakly or not at all. In rev-vdW-DF2, 7 differences between them of over 0.2 eV (0.61 on average) were 25% off, and 100% had the right sign. So rev-vdW-DF2 missed our pass mark (0.2 eV and 25%, with differences under 50% off and 85% right in sign). Trends between faces are barely tested. No measured case had a halogen, a precursor or a large ligand, or was on Mo or a compound.", "A random 75 early fragments were searched again, about three times as hard and from another seed. In rev-vdW-DF2 that found a state over 0.1 eV lower (3% of a mean formation energy) in 6 of them, by at most 0.8 eV. The larger ones among them had had about 50 to 65 starts on PET-MAD, where later ones have 112."], "first_starts_that_became_something_else_on_PET-MAD": {"CH2CHCHCHCCH*": 2, "cyclo[CH(CHCH)CHCHCH]*": 2, "cyclo[CCHCHCHCHCH]* + H*": 1, "C6H6*": 1, "others": 5}, "formation_energy_eV": {"reaction": "6 CH4(g) → CHCHCHCHCHCH* + 9 H2(g)", "rev-vdW-DF2": 6.29, "r²SCAN+rVV10": 7.13, "optB88-vdW": 6.29, "RPBE": 8.5, "range": "2.21 eV, 31% of their mean size (0.84 eV without RPBE)", "signs": "agree"}, "in_rev-vdW-DF2": {"bonded": "C to 2 Al and 2 Ti (×2); C to 1 Al and 1 Ti; C to 1 Al; H to 1 Ti", "bonds_to_the_slab_Å": {"C1–Ti(s)": [2.16, 2.62], "C1–Al(s)": [2.19, 2.26], "C3–Al(s)": [2.2], "C3–Ti(s)": [2.35], "C5–Al(s)": [2.09], "C11–Al(s)": [2.19, 2.2], "C11–Ti(s)": [2.2, 2.3], "H12–Ti(s)": [1.94]}, "own_bonds_Å": {"C1–C3": 1.56, "C3–C5": 1.53, "C5–C7": 1.46, "C7–C9": 1.38, "C9–C11": 1.48, "C11–H12": 1.16}, "bader_charge_e": -4.04, "bader_charges_e": {"C1": -1.33, "C3": -0.6, "C5": -0.51, "C7": -0.05, "C9": -0.14, "C11": -1.35}, "work_function_eV": {"clean": 4.29, "with_it": 3.9}, "d_band_centre_of_the_bonded_atoms_when_clean_eV": 1.13, "largest_move_of_a_slab_atom_Å": 0.32, "poses_and_their_eV_above_it_on_the_structures_mesh": [["C to 2 Al and 2 Ti (×2); C to 1 Al and 1 Ti; C to 1 Al; H to 1 Ti", 0.0], ["C to 2 Al and 2 Ti (×2); C to 1 Al and 1 Ti; C to 1 Al (×2); H to 1 Ti", 0.0], ["C to 2 Al and 1 Ti; C to 1 Al and 2 Ti; H to 1 Ti (×2); C to 1 Al (×2); C to 2 Al and 2 Ti", 0.09], ["C to 1 Al and 2 Ti; H to 1 Ti (×2); C to 1 Al and 1 Ti; C to 1 Al; C to 2 Al and 2 Ti", 0.25], ["C to 2 Al and 2 Ti; H to 1 Ti (×2); C to 1 Al; C to 2 Al and 1 Ti", 0.3]], "structure_Å": "C1 0.00 0.00 0.58; H2 -0.17 0.62 1.48; C3 0.23 -1.50 0.93; H4 1.10 -1.53 1.65; C5 -0.95 -2.17 1.64; H6 -1.37 -1.43 2.36; C7 -0.83 -3.46 2.33; H8 -1.17 -3.46 3.37; C9 -0.46 -4.70 1.85; H10 -0.46 -5.51 2.60; C11 -0.09 -5.09 0.47; H12 -0.02 -6.24 0.61; Ti(s) -0.03 -0.98 -1.35; Ti(s) -0.05 1.81 -1.33; Al(s) -2.14 0.43 0.01; Al(s) 2.06 0.52 0.05; Al(s) 2.04 -2.32 -0.02; Al(s) -2.40 -2.34 0.14; Ti(s) -0.09 -6.55 -1.30; Ti(s) -0.08 -3.80 -1.32; Al(s) -2.25 -5.14 0.06; Al(s) 2.06 -5.11 0.06"}, "run_times": ["a search for a fragment's poses with the learned potential PET-MAD (96 atoms): 882 s on 16 vCPUs (Intel Xeon).", "relaxations with a learned potential, and not DFT (96 atoms): 25 s on one shared H100.", "rev-vdW-DF2 relaxation of a slab, 6 runs (84 to 96 atoms): 24 to 310 s each on 16 vCPUs (AMD EPYC, Intel Xeon).", "rev-vdW-DF2 single point on a slab, with a search for lower electronic states, 4 runs (84 to 96 atoms): 22 to 879 s each on 16 vCPUs (AMD EPYC, Intel Xeon).", "r²SCAN+rVV10 single point on a slab, with a search for lower electronic states, 2 runs (84 to 96 atoms): 85 to 187 s each on 16 vCPUs (AMD EPYC).", "optB88-vdW single point on a slab, with a search for lower electronic states, 2 runs (84 to 96 atoms): 35 to 41 s each on 16 vCPUs (AMD EPYC).", "RPBE single point on a slab, with a search for lower electronic states, 2 runs (84 to 96 atoms): 26 to 42 s each on 16 vCPUs (AMD EPYC).", "rev-vdW-DF2 force constants of an adsorbate by finite differences in the DFT code, 2 runs (96 atoms): 742 to 747 s each on 16 vCPUs (AMD EPYC, Intel Xeon)."]}